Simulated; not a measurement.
{"material": "amorphous Ge₄₈Se₃₂S₂₀", "nominal_atomic_percent": {"Ge": 48.0, "S": 20.0, "Se": 32.0}, "how_its_cells_were_made": "A learned potential (a NEP) cooled 6 melts of about 100 atoms (starting temperature 1200 K) at 0.7 K/ps, under 0.3 GPa, and another, PET-MAD, annealed them. VASP, in r²SCAN+rVV10 without spin, then relaxed each glass's atoms and volume at 0 K. The melts were cooled under a load, which was chosen to bring six trial glasses near their measured densities. So fast a quench leaves more disorder than a real glass has, and the composition may really crystallise or unmix.", "cells": 6, "density": {"method": "The volume that VASP's r²SCAN+rVV10 gave after the learned potential's quench.", "known_error": "It was about 4% under the measured density in 32 chalcogenide glasses and films.", "g_per_cm3": 4.32}, "thermal_conductivity": {"method": "Calculated by the harmonic theory of Allen and Feldman, in r²SCAN+rVV10 without spin, by our plane-wave PAW DFT code. That relaxed each cell's atoms again at its volume, to 0.003 eV/Å, and found its force constants by perturbation theory, at 300 eV and Γ. They were interpolated to 4×4×4 wavevectors, with the long-ranged forces of the Born charges. Those forces are left out in cell 2, where the filled and empty levels at that k-point, which may be a defect's, lie within 0.5 eV, and the levels there are smeared by 0.05 eV. A mode's diffusivity sums its couplings to the others by the heat flux, and we gave that sum's delta function a Gaussian's standard deviation of 0.47 to 0.49 meV, which is four spacings of the lower half of the modes. The modes have Bose–Einstein statistics, and the structure is frozen at every temperature. Anharmonicity, the long free paths of sound waves, any electrons' heat and a film's interfaces are left out.", "known_error": "It usually reads low, and it failed its check on changes. For about 35 chalcogenide glasses and films at room temperature, it gave a median of about 0.75 of the measured value, and 0.6 to 1.15 for eight in ten. Most bulk selenides read about 0.7, as did Ge₂Sb₂Te₅, the best-measured film, while one laboratory's films and two Te-rich glasses mostly read high. It followed the changes among bulk Ge–Ga–Se glasses, but among like tellurides it did worse than assuming none. Other temperatures are unchecked, and many such glasses soften or crystallise below 600 K.", "numerical_tests": "In tests on about ten chalcogenide cells, another k-point moved the value at 300 K by up to 4%, and the recommended 500 eV by about 1% at most. Leaving out the Born charges' forces lowered it by 2 to 6%. VASP's force constants, with our own sum, gave 7% more in one cell. Twice the atoms moved GeSe₂'s by −1 ± 3%.", "at_300_k_w_per_m_k": 0.208, "its_standard_error_over_the_cells": 0.005, "by_cell_at_300_k_w_per_m_k": {"1": 0.221, "2": 0.192, "3": 0.22, "4": 0.193, "5": 0.209, "6": 0.213}, "thermal_diffusivity_at_300_k_mm2_per_s": 0.137, "by_temperature_w_per_m_k": {"100 K": 0.179, "150 K": 0.195, "200 K": 0.202, "250 K": 0.206, "300 K": 0.208, "400 K": 0.21, "500 K": 0.211, "600 K": 0.212}}, "minimum_thermal_conductivity": {"method": "Cahill and Pohl's formula, for comparison, with the speeds of sound from Voigt's averages of VASP's r²SCAN+rVV10 elastic constants. For those a learned potential proposed how the ions follow a strain.", "known_error": "It reads high. For about 35 chalcogenides, the value at 300 K was a median 1.3 times the measured one, and 1.1 to 2.1 for eight in ten. Such cells' Young's moduli average about 14% under the measured ones, so the speeds are probably a little low.", "longitudinal_and_transverse_speeds_km_per_s": [2.94, 1.64], "at_300_k_w_per_m_k": 0.39, "at_high_temperature_w_per_m_k": 0.4}, "thermodynamics": {"method": "Our harmonic sums over the same r²SCAN+rVV10 modes of our DFT code, at constant volume.", "known_error": "They weren't checked against measurements. They leave out anharmonicity, expansion, the glass transition and the configurational entropy.", "heat_capacity_j_per_g_k": {"100 K": 0.243, "150 K": 0.298, "200 K": 0.326, "250 K": 0.342, "300 K": 0.351, "400 K": 0.361, "500 K": 0.366, "600 K": 0.369}, "vibrational_entropy_at_300_k_j_per_k_and_mole_of_atoms": 37.3, "zero_point_energy_mev_per_atom": 30.2}, "vibrations": {"method": "Our sums over the same harmonic r²SCAN+rVV10 modes and Allen–Feldman diffusivities of our DFT code, with the cells pooled. A participation ratio is 1 where all atoms share a mode's energy equally.", "known_error": "They weren't checked against measurements. In four cells of various glasses, VASP's wavenumbers agreed within about 5 cm⁻¹ (root mean square). So small a cell describes the lowest band poorly, and overstates a localised mode's participation ratio.", "columns": ["per cent of the modes", "their mean diffusivity in mm²/s", "per cent of the conductivity at 300 K", "their mean participation ratio at Γ", "per cent of the infrared intensity at Γ, by the Born charges of cells 1, 3, 4, 5 and 6"], "by_wavenumber_per_cm": {"0 to 50": [10.2, 0.39, 31.0, 0.43, 1.7], "50 to 100": [23.9, 0.212, 39.0, 0.46, 7.0], "100 to 150": [17.4, 0.112, 14.8, 0.36, 11.4], "150 to 200": [14.1, 0.068, 7.0, 0.24, 19.0], "200 to 250": [13.0, 0.044, 4.1, 0.18, 16.9], "250 to 300": [11.7, 0.039, 3.1, 0.14, 20.2], "300 to 350": [5.1, 0.02, 0.7, 0.05, 12.6], "350 to 400": [4.1, 0.012, 0.3, 0.04, 10.2], "400 to 450": [0.5, 0.006, 0.0, 0.03, 1.2]}}, "dielectric_response": {"method": "Perturbation theory in r²SCAN+rVV10 by our DFT code, on one shifted k-point, with the ions' part from the harmonic modes at Γ. One soft mode can dominate that part in a cell, so these are medians over cells 1, 3, 4, 5 and 6.", "known_error": "These weren't checked against measurements, and defect levels in a quenched cell's gap can inflate them. In 99 chalcogenide cells the electronic constant was a median 6% above that of a method in VASP, and the static one 9%. In cells 1, 3, 4, 5 and 6, the program warned that the k-points may be too few for this response.", "electronic_dielectric_constant": 10.6, "static_dielectric_constant": 20.1, "mean_born_charges_e": {"Ge": 2.2, "S": -2.12, "Se": -1.94}}, "run_times": ["r²SCAN+rVV10 relaxation, perturbation theory with a field and Allen–Feldman sums in our DFT code, 5 runs (100 atoms): 746 to 1,047 s each on 16 vCPUs (AMD EPYC, Intel Xeon).", "r²SCAN+rVV10 relaxation, perturbation theory and Allen–Feldman sums in our DFT code (100 atoms): 714 s on 16 vCPUs (AMD EPYC)."]}